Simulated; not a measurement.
{"formula": "Ca2YPtO6", "space_group": "P2_1/c", "property": "electric field gradients and quadrupole couplings", "method": {"name": "r²SCAN", "program": "dft", "known_error": "In our tests on 74 crystals, none a known magnet or with a U, 83 quadrupole couplings lay typically 10% from the measured ones, but small ones can be far off, and in four salts with nearly degenerate d orbitals Fe's Mössbauer splittings were mostly 1.6 to 3 times too large."}, "notes": ["The gradients are for atoms at rest. Vzz is the tensor's principal value of largest size. A coupling is the size of eQVzz/h, for the isotope's tabulated quadrupole moment Q (Stone, IAEA, INDC(NDS)-0833, 2021). A site's number counts its element's sites in the structure's order.", "Spin–orbit coupling is left out, which can move the gradients at and beside Pt. In our tests it moved some heavy elements' by next to nothing, and Bi's in Bi₂Se₃ by over half.", "The gradients are those of the magnetic state, whose order, uneven filling of the orbitals or slight distortion can give a site a gradient or an asymmetry that the structure's symmetry forbids. Where it makes a site's atoms differ, the largest is given. An NQR line leaves out the hyperfine field of that order, which would split it.", "The remaining notes are on the crystal's structure and ground state.", "Without a U, r²SCAN can turn an insulating oxide or halide with moments into a metal.", "The magnetic orders were compared without spin–orbit coupling, which is strong on Pt, and can change which is lowest.", "r²SCAN can give a metal moments that are too large, or that the real one lacks, and can choose the wrong order."], "caution": "Some of these results are doubtful; see the notes after them.", "structure": {"cell": {"a": 5.567, "b": 5.779, "c": 9.673, "beta": 124.43}, "sites": [["Ca", "4e", 0.2682, 0.0579, 0.75], ["Y", "2a", 0, 0, 0], ["Pt", "2d", 0.5, 0, 0.5], ["O", "4e", 0.1556, 0.0437, 0.267], ["O", "4e", 0.2708, 0.6891, 0.0574], ["O", "4e", 0.382, 0.2156, 0.0616]], "relaxed_in": "r²SCAN", "starting_structure": "a calculated one from the Alexandria database"}, "values": {"sites": {"Ca": {"Vzz_1e21_V_per_m2": -2.56, "asymmetry": 0.53, "isotope": "43Ca", "quadrupole_coupling_size_MHz": 2.53, "highest_NQR_line_MHz": 0.525}, "Y": {"Vzz_1e21_V_per_m2": 2.42, "asymmetry": 0.9}, "Pt": {"Vzz_1e21_V_per_m2": null}, "O1": {"Vzz_1e21_V_per_m2": 10.6, "asymmetry": 0.16, "Vzz_axis": "towards a neighbouring Pt", "isotope": "17O", "quadrupole_coupling_size_MHz": 6.59, "highest_NQR_line_MHz": 1.97}, "O2": {"Vzz_1e21_V_per_m2": 10.3, "asymmetry": 0.29, "Vzz_axis": "towards a neighbouring Pt", "isotope": "17O", "quadrupole_coupling_size_MHz": 6.37, "highest_NQR_line_MHz": 1.88}, "O3": {"Vzz_1e21_V_per_m2": 10.2, "asymmetry": 0.48, "Vzz_axis": "towards a neighbouring Pt", "isotope": "17O", "quadrupole_coupling_size_MHz": 6.31, "highest_NQR_line_MHz": 1.82}}}, "ground_state": {"method": "r²SCAN", "program": "dft", "energy_above_hull_meV_per_atom": 54, "magnetic_order": "ferromagnetic"}, "notes_on_the_results": {"notes": ["In 10²¹ V/m², Vzz comes out as −11.2 (asymmetry 0.73) at Pt. That isn't given as a value, since it's what is left of large parts that cancel, on which our codes have disagreed.", "By Löwdin's projections, O1's p orbital along the axis of Vzz holds 1.49 electrons, and the two across it 1.74 each on average; O2's p orbital along the axis of Vzz holds 1.50 electrons, and the two across it 1.74 each on average; O3's p orbital along the axis of Vzz holds 1.50 electrons, and the two across it 1.74 each on average. These counts move charge from anions to cations, so they compare only between sites with like neighbours, and to about 0.03 electron. In our tests such counts followed large changes of a gradient, but not always those of about 10%.", "At Ca and Y, a coarser mesh of k-points may change the gradient by up to a quarter, or by 0.04 × 10²¹ V/m² where it is small.", "Where the asymmetry is near 1, Vzz's sign and axis say little.", "The remaining notes are on the crystal's structure and ground state.", "Spin–orbit coupling takes the ground state's density of states at the Fermi level from 0.44 to 0.61 per eV per atom. So large a change may come from a sharp peak, and is then unreliable.", "Spin–orbit coupling takes the ground state's largest spin moment from 0.33 to 0.14 μB."]}, "run_times": {"this_property": ["r²SCAN single point with electric field gradients, 2 runs (20 atoms, spin-polarised): 83 s (350 k-points) and 2.1 min (720 k-points) on 16 vCPUs (AMD EPYC).", "r²SCAN single point (20 atoms, 576 k-points, spin-polarised): 1.9 min on 16 vCPUs (AMD EPYC).", "Together these used 87 vCPU-minutes."]}}